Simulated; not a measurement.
{"formula": "SrCoZr2N4", "space_group": "Cmcm", "property": "orbital make-up of the electronic states", "method": {"name": "r²SCAN, with Löwdin's projections of the states", "program": "our DFT code", "known_error": "In our tests on 61 crystals, our DFT code and VASP agreed within 0.05 eV on a centre and 1 point on a share nine times in ten, but another choice of orbitals often changes a share by 10 to 60% of itself, and typically moves a centre by 0.1 eV, or by 0.3 for an early metal's d and 0.7 for a metal's p."}, "notes": ["Our DFT code projects the states on free atoms' orbitals, made orthogonal by Löwdin's method, and our own script averages over energy, so counts and shares are approximate.", "A shell's centre is the mean energy of the middle 80% of its filled states, over all its element's atoms, and its marks are the means around their 10% and 90% points. Its count includes its share of the bonds, so a formally empty shell has one too.", "What a shell has below the lowest energy that is counted, as in the 2s bands of N, O and F, is left out, so its count can be short.", "Energies are from the valence-band top, and states are counted down to −12 eV. A shell may have gaps between its marks, so its centre is a mean and needn't be a level. Weight in a distant band can pull a mark far out, and the centre too.", "The shares of the highest filled and the lowest empty state are means over any states that are degenerate with them. Those within 0.3 eV can differ, since a flatter band nearby can outweigh that state.", "The rest of the states lies in shells that aren't named, such as most elements' outer s, or in no orbital, as between the atoms. Most metals' empty p shells aren't projected on, so their neighbours' counts and shares take in part of that weight.", "The empty d shell of Sr is projected on for the shares, and not for the counts.", "The d shell of Sr is wide enough to take in part of the neighbours' states, so its weight in the filled states can be too high.", "The remaining notes are on the crystal's structure and ground state.", "r²SCAN can choose the wrong magnetic order, or give one to a crystal that really has none."], "caution": "The crystal's structure or ground state is in some doubt; see the notes after the results.", "structure": {"cell": {"a": 3.299, "b": 11.179, "c": 11.262}, "sites": [["Sr", "4c", 0, 0.1014, 0.25], ["Co", "4c", 0, 0.8356, 0.25], ["Zr", "8f", 0, 0.3657, 0.0507], ["N", "4a", 0, 0, 0], ["N", "4c", 0, 0.4257, 0.25], ["N", "8f", 0, 0.2594, 0.607]], "relaxed_in": "r²SCAN", "starting_structure": "a calculated one from the Alexandria database"}, "values": {"filled_shells": {"Co 3d": {"electrons_per_atom": 7.3, "centre_eV": -2.87, "lower_mark_eV": -5.3, "upper_mark_eV": -0.4}, "Zr 4d": {"electrons_per_atom": 2.2, "centre_eV": -3.72, "lower_mark_eV": -5.4, "upper_mark_eV": -1.6}, "N 2p": {"electrons_per_atom": 4.3, "centre_eV": -3.48, "lower_mark_eV": -5.3, "upper_mark_eV": -1.1}}, "shares_within_0.3_eV_of_the_valence_band_top_percent": {"Co 3d": 49, "N 2p": 38, "Zr 4d": 7, "Sr 4d": 3, "the rest": 3}, "shares_within_0.3_eV_of_the_conduction_band_bottom_percent": {"Zr 4d": 40, "Co 3d": 31, "N 2p": 19, "Sr 4d": 6, "the rest": 4}, "shares_of_the_highest_filled_state_percent": {"Co 3d": 50, "N 2p": 40, "Zr 4d": 6, "Sr 4d": 1, "the rest": 3}, "shares_of_the_lowest_empty_state_percent": {"Zr 4d": 34, "Co 3d": 30, "N 2p": 23, "Sr 4d": 8, "the rest": 5}}, "ground_state": {"method": "r²SCAN", "program": "our DFT code", "energy_above_hull_meV_per_atom": 0, "magnetic_order": "antiferromagnetic"}, "notes_on_the_results": {"notes": ["The remaining notes are on the crystal's structure and ground state.", "In its magnetic order, a distortion strains the crystal by up to 0.3% and shifts atoms by up to 0.03 Å, which is averaged out in the structure that is given.", "Without a U, the gap in r²SCAN of a compound with moments on an open d shell can be several times too narrow."]}, "run_times": {"this_property": ["Our DFT code, r²SCAN single point with density of states, 2 runs (32 atoms, 90 k-points, 450-point k-mesh for the density of states, spin-polarised): 1.8 to 2.0 min each on 16 vCPUs (AMD EPYC).", "Of these, the runs added for the analysis of the shells (methods run: r²SCAN) used 31 vCPU-minutes.", "Of these, the runs added for the analysis of the band edges (methods run: r²SCAN) used 29 vCPU-minutes.", "A calculation may also rest on runs that weren't added for it."]}}